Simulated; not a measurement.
{"property": "adsorption energy", "adsorbate": "MeCHO", "adsorbate_name": "acetaldehyde", "adsorbate_formula": "C2H4O", "surface": "bare Cu₂O(111)", "series": ["Adsorption of aldehydes and ketones on bare Cu₂O(111), changing the groups on the carbonyl", "Adsorption of MeCHO on bare oxides, changing the oxide"], "definition": "The energy of the slab with one adsorbate, less those of the relaxed clean slab and the free adsorbate, so that a negative one means binding. It has no zero-point, thermal or spin–orbit term.", "method": "Plane-wave PAW DFT, with a dipole correction and Gaussian smearing of 0.01 eV, extrapolated to none. r²SCAN+rVV10 relaxed the slabs at a cutoff of 570 eV with the Γ point. rev-vdW-DF2, RPBE-D3, HSE06-D3 and ωB97M-V are self-consistent single points on those structures, at 510 eV (570 for ωB97M-V). D3 is the dftd3 library's, with zero damping for RPBE and Becke–Johnson damping for HSE06. The free adsorbate is in a box, at Γ. The DFT code's cutoffs are the middle of a smooth edge, and its single points have its search for lower electronic states. The slab's runs have no spin, and that with the adsorbate was tested for a magnetic state.", "slab": "The slab was cut from the bulk crystal, with 4 trilayers, of which the lowest 2 are held. Its back is bare and relaxed. Its cell has 32 O and 64 Cu, and one adsorbate on one side, which is 0.81 per nm².", "search": "The learned potential PET-MAD with D3 proposed poses from 80 starts and 48 further moves. DFT took a few steps in 10 trials, and went on to relax 4. The search was for the whole molecule, and didn't look for its reactions, whose products may lie much lower. Starts were put in contact, so a barrier may lie between the gas and a structure here.", "known_errors": "Against 25 measured energies of small molecules on bare MgO, TiO₂ and ZnO, r²SCAN+rVV10 passed our check. It missed them by 0.12 eV on average (20% of their mean), always binding too strongly, and changes between like cases by 0.08 eV (23%). The other methods' errors in the energies were 9% in rev-vdW-DF2, 17% in RPBE-D3, 24% in HSE06-D3 and 19% in ωB97M-V. In 76 adsorptions of molecules on silicon and, less often, its oxide and nitride, mostly weak ones, the mean differences from our values corrected to CCSD(T) were 8% (0.05 eV) for r²SCAN+rVV10, 10% for rev-vdW-DF2, 12% for ωB97M-V, 15% for RPBE-D3 and 17% for HSE06-D3. In 70 random cases, two searches that were at least as thorough as this one differed by over 0.05 eV in five (by up to 1.2 eV, or about 50%), and in a sixth only one of them found a minimum with the molecule whole. So a lower structure is missed in a few per cent or more. In 25 cases, 1.3 to 2 times the area moved the energy by 0.02 eV on average (1%), and 0.19 at most. In 27 cases on nine crystalline faces, a slab half as thick again moved it by 0.01 eV on average (1%) and 0.08 at most, but on rutile TiO₂(110) the thickness moved it by up to 0.3 eV (12%).", "notes": ["This is the stoichiometric face, whose singly bonded Cu have sunk sideways, 1.6 Å from their sites, and move easily. A face without them may be more stable, and wasn't tried.", "The energies here count from a higher, metastable form."], "doubts": ["Some of these results are doubtful; see the notes after them."], "adsorption_energy_eV": {"r²SCAN+rVV10": -1.19, "rev-vdW-DF2": -1.08, "RPBE-D3": -0.94, "HSE06-D3": -1.19, "ωB97M-V": -1.29}, "agreement": "The 5 functionals agree on the sign. They span 0.35 eV, or 29% of r²SCAN+rVV10's value.", "log10_of_the_desorption_rate_per_s": {"about": "Only an estimate, which takes the binding energy for the barrier. Its prefactor of 1e16 per second is assumed, and could be off by two or three powers of ten. Each 0.1 eV of error in the energy is about another, and r²SCAN+rVV10 mostly binds too strongly, so the true rate is probably higher, and may lie outside the range. A reaction may come first.", "150 °C": {"r²SCAN+rVV10": 2, "range_over_the_functionals": [1, 5]}, "300 °C": {"r²SCAN+rVV10": 6, "range_over_the_functionals": [5, 8]}}, "in_r²SCAN+rVV10": {"geometry": {"about": "A bond here is a distance within 0.4 Å of the sum of two covalent radii, or 0.3 Å with H.", "binding": "Its O is bonded to 1 Cu of the surface.", "bonds_to_the_surface": {"adsorbate O (which had bonds to 1 C) to surface Cu (which had bonds to 1 O)": {"ang": [1.87], "bond_index_ICOBI": [0.28]}}, "height_of_its_lowest_O_over_the_outermost_O_ang": 1.26, "its_most_changed_bonds_free_and_adsorbed_ang": {"C–O": [[1.203, 1.233]], "C–C": [[1.495, 1.475]], "C–H": [[1.114, 1.103], [1.093, 1.095], [1.093, 1.094], [1.087, 1.087]]}, "largest_move_in_the_slab_but_for_H_ang": {"Cu": 1.19}, "shortest_distance_to_its_periodic_images_ang": 9.94}, "parts_of_the_energy_eV": {"straining_the_slab": 0.34, "straining_the_adsorbate": 0.06, "joining_the_two_in_those_shapes": -1.59}, "rVV10's_term_within_the_whole_eV": -0.18, "bader_charges_e": {"net_on_the_adsorbate's_atoms": 0.04, "at_its_closest_bonds_before_and_after": {"adsorbate O (which had bonds to 1 C)": [-1.17, -1.18], "surface Cu (which had bonds to 1 O)": [0.32, 0.6]}}, "dipole_of_the_free_adsorbate_debye": 2.85, "shift_of_the_vacuum_level_on_adsorption_eV": -1.19, "other_relaxed_structures": [{"binding": "Its O is bonded to 1 Cu of the surface; 1 of its C is bonded to 1 Cu of the surface.", "closest_bonds": ["adsorbate O (which had bonds to 1 C) to surface Cu (which had bonds to 1 O), 1.93 Å", "adsorbate C (which had bonds to 1 C, 1 H and 1 O) to surface Cu (which had bonds to 1 O), 2.06 Å"], "energy_from_the_same_zero_eV": -1.04}], "structure": {"about": "In Å, from the slab's nearest atom, with z along the outward normal.", "cell_ang": [[11.965, 0.0, 0.0], [-5.982, 10.362, 0.0], [0.0, 0.0, 30.0]], "adsorbate": ["C -0.53 -0.98 4.02", "C -0.79 -0.75 2.59", "O 0.07 -0.29 1.85", "H 0.47 -0.68 4.30", "H -0.69 -2.04 4.24", "H -1.28 -0.44 4.62", "H -1.78 -1.02 2.18"], "nearest_atoms_of_the_slab": ["Cu 0.00 0.00 0.00", "O -3.14 -1.67 0.54", "Cu -1.62 -2.31 -0.21", "Cu -3.10 0.01 -0.13", "Cu 1.69 -2.40 -0.15", "Cu 1.65 2.36 0.10", "O 0.17 3.10 0.82", "Cu -1.36 2.48 0.11", "O 0.02 -3.11 -0.46", "O 0.06 0.40 -1.80", "O 3.26 -1.90 0.60", "Cu 3.35 -0.23 -0.08", "Cu -4.50 -2.68 -0.06"]}}, "orbital_levels_from_the_vacuum_eV": {"about": "A thin slab's edges differ from a thick crystal's, and may be those of either face. An empty level within 1.2 eV of the vacuum is left out.", "r²SCAN+rVV10": {"clean_slab_over_the_whole_zone": {"highest_filled": -5.16, "lowest_empty": -4.29}, "free_adsorbate": {"highest_filled": -6.19, "lowest_empty": -1.66}, "with_the_adsorbate_on_the_mesh": {"highest_filled": -4.0, "lowest_empty": -3.11, "shares_of_those_on_the_adsorbate": [0.0, 0.0]}}, "HSE06": {"clean_slab_over_the_whole_zone": {"highest_filled": -5.8, "lowest_empty": -3.76}, "free_adsorbate": {"highest_filled": -7.13}, "with_the_adsorbate_on_the_mesh": {"highest_filled": -4.58, "lowest_empty": -2.54, "shares_of_those_on_the_adsorbate": [0.0, 0.01]}}}, "notes_on_the_results": {"doubts": ["An atom of the slab more than 5 Å from the adsorbate moved by 0.9 Å, so the value may depend on the size of the cell."]}, "runs_below": "They are those on the slab with its adsorbate, and any that ran out of memory. The references' had like inputs, and are left out with their warnings. The first steps were stopped after six on purpose, which the DFT code can call a failure.", "run_times": ["search for poses with the learned potential PET-MAD-S 1.6.0 and D3 (103 atoms): 1,164 s on 16 vCPUs (AMD EPYC).", "r²SCAN+rVV10 first steps from several poses in the DFT code, 3 runs (103 atoms): 315 to 644 s each on 8 vCPUs (AMD EPYC, Intel Xeon).", "r²SCAN+rVV10 relaxation, 4 runs (103 atoms): 58 to 270 s each on 8 vCPUs (AMD EPYC, Intel Xeon).", "r²SCAN+rVV10 single point, 2 runs (103 atoms): 461 to 732 s each on 8 vCPUs (AMD EPYC).", "rev-vdW-DF2 and RPBE single points (103 atoms): 49 s on 8 vCPUs (AMD EPYC).", "HSE06 single point (103 atoms): 2,282 s on 8 vCPUs (Intel Xeon).", "run in the DFT code that needed more memory: 1,265 s on 8 vCPUs (AMD EPYC).", "ωB97M-V single point (103 atoms): 4,069 s on 16 vCPUs (Intel Xeon)."]}